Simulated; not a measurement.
{"title": "On SnF₄(001), TiCl₄ hands one Cl to one Sn atom that has 2 already, and leaves with one of the surface's halogen atoms", "sort": "barrier of a ligand exchange", "process": "A model of a step in thermal atomic layer etching. Materials and reagents are varied systematically, so this pair needn't be a known or workable etch.", "equation": "F* + TiCl₄ → Cl* + TiFCl₃", "notation": "A star marks what is bound to the surface. Each gas is the one written molecule, though some would condense or form dimers, as those of Al and Ga do strongly.", "surface": "SnF₄(001). The reacting atom is one of the top Sn atoms, chosen for its low coordination. Before any exchange it has 6 F as neighbours, of which 2 F are terminal. Only paths that hand the ligand to that atom were searched. It already carries 2 Cl in place of as many of the surface's F, in the lowest form that a search with the potential and DFT's relaxations found. A deeper search found a form 0.14 eV lower in r²SCAN+rVV10, from which no path was sought. That state may be metastable, since the learned potential met a form 0.84 eV below its own lowest, in which a ligand was no longer bonded to the reacting atom, and which DFT didn't calculate.", "series": [{"series": "On fluorides and fluorinated surfaces, TiCl₄ hands one Cl to a metal atom that has 2 already, and leaves with one of the surface's halogen atoms", "what_changes": "the surface", "here": "SnF₄(001)"}, {"series": "On SnF₄(001), a reagent hands one Cl to one Sn atom that has 2 already, and leaves with one of the surface's halogen atoms", "what_changes": "the reagent", "here": "TiCl₄"}, {"series": "On SnF₄(001), TiCl₄ hands one Cl after another to one Sn atom", "what_changes": "the number that the atom has already", "here": 2}], "method": {"slab": "The slab was cut from the crystal, at r²SCAN+rVV10's lattice, as a stoichiometric and nonpolar one whose ending the learned potential PET-MAD chose. Both its sides were relaxed in r²SCAN+rVV10 before its lowest atoms were held. For this record DFT relaxed all but the 40 held atoms of the slab's 150 (Sn₃₀Cl₂F₁₁₈), in a periodic cell of 12.84 by 12.84 Å at 90° (1.65 nm²) that is 27.5 Å high.", "dft": "Plane-wave PAW DFT, with a cutoff of 570 eV (around which the plane waves fade out), the Γ point alone, Gaussian smearing of 0.02 eV and a dipole correction. Each gas is one molecule in a box, at the same cutoff. Structures were converged on r²SCAN+rVV10's own forces, to 0.03 eV/Å unless a doubt says otherwise, by our optimiser, in which a learned potential only chooses the next point. Each energy is then a single point with a search for lower electronic states, magnetic ones included. The values in HSE06-D3(BJ), rev-vdW-DF2, RPBE and ωB97M-V are such single points on r²SCAN+rVV10's structures, and not those methods' own minima or saddles. RPBE has no dispersion term, so can put a state that dispersion binds, as it does a large adsorbed molecule, far too high.", "search": "Paths were searched with the potential PET-MAD (PET-MAD-S 1.6, learned from r²SCAN without spin), with D3(BJ) added. From 64 choices of reacting atoms it relaxed 201 poses with the bonds half made, tried to climb from 36 of them to saddles, and drove the bonds from 20 other starts, and found 10 paths, repeats included. The choices were of these sorts: Ti goes to a bridging F of the same Sn atom; Ti goes to a terminal F that isn't bonded to that Sn atom. 3 of the lowest paths were then tried in DFT. The record gives one that runs downhill from the gas if there is one, and otherwise the lowest, preferring those without side reactions. Each saddle has a negative curvature in DFT, and was followed down on both sides. A lower path, or another reaction altogether, may exist. Any barrier between the gas and the path's start wasn't searched for in DFT. Where a path's products lie above its saddle, it was ranked mostly by their energy in the potential. The potential also searched for deeper bound states, from about 30 starts in which the ligand had already passed. In r²SCAN+rVV10, none had a rise to the products over 0.1 eV above the path's largest.", "zero_point_terms": "They are harmonic, from the vibrations of 18 atoms at and around the reacting bonds, with all the others held.", "warnings": "The optimiser's points go through the program's interface for dynamics, which can warn of a trajectory's energy whenever the search jumps to an unrelated structure. A real change of electronic state at a given structure shows against its single point, and is then listed as a doubt."}, "known_errors": ["This sort missed our check against the temperatures at which chlorosilanes begin to exchange Cl for F on fluoride powders, which tests only an order. Over 14 cases, the path's highest point over the free reagent in r²SCAN+rVV10 put 16 of 22 like pairs (73%) in the measured order, where the mark was 75% and chance gives 50%. No other reagent or sort of surface was tested. Si(CH₃)₄, which doesn't react, lay above SiCl₄ on 5 of the 5 fluorides that have both values, where the mark was 5 of 6. No single step's measured barrier was found.", "A search with twice the effort and another seed led DFT to a highest saddle or a product over 0.1 eV lower in 8 of 28 repeated cases (by up to 1.19 eV), and to another sort of outcome in 3. On bare oxides alone, it found a lower one in 4 of 7. A finer k-mesh changed 14 cases' energies by 0.003 eV on average (0.4% of their mean size), and by at most 0.01.", "Molecules and crystals passed our check of the changes between like cases, against measured or tabulated enthalpies, which include the vibrations that these energies lack. r²SCAN+rVV10's mean errors, with their shares of the enthalpies' mean size, were 0.17 eV (5%) for 19 sublimations of halides, 0.10 eV (9%) for 13 gaseous dimers and adducts, 0.31 eV (33%) for 9 gas reactions that each exchange two to four F for Cl (half of it from InF₃ alone) and 0.33 eV (35%) for 4 reactions that form gaseous acetylacetonates. In the first two groups its values mostly lie above the enthalpies. On r²SCAN+rVV10's structures the four shares were 4, 8, 50 and 52% in HSE06-D3(BJ); 11, 10, 39 and 46% in rev-vdW-DF2; 43, 42, 41 and 53% in RPBE; 4, 5, 35 and 24% in ωB97M-V.", "Energies are electronic ones, extrapolated to no smearing, with no zero-point, thermal or entropy terms and no spin–orbit coupling. They hold for this slab and coverage, and the slab's size wasn't varied for this case."], "doubts": ["Some of these results are doubtful; see the notes after them."], "reacting_bonds": {"site_and_mechanism": "Ti goes to a bridging F of the same Sn atom", "bonds_to_form": ["Cl152–Sn13", "Ti151–F78"], "bonds_to_break": ["Ti151–Cl152"], "bonds_free_to_break_or_stay": ["F78–Sn10", "F78–Sn13"]}, "outcome": "One saddle was found on the path.", "values": [{"quantity": "barrier", "definition": "The energy of the saddle less that of the adsorbed complex. The path itself starts 0.54 eV above the latter, and no barrier between those two was calculated.", "eV": {"r²SCAN+rVV10": 0.89, "HSE06-D3(BJ)": 0.92, "rev-vdW-DF2": 0.6, "RPBE": 0.59, "ωB97M-V": 0.93}, "agreement": "The slab's 4 methods with dispersion span 0.33 eV, or 37% of r²SCAN+rVV10's value.", "zero_point_term_to_add_eV": {"r²SCAN+rVV10": 0.02}}, {"quantity": "saddle's energy from the gas", "definition": "The energy of the saddle less that of the reactants apart. It's negative where the saddle lies below the gas's level.", "eV": {"r²SCAN+rVV10": 0.46, "HSE06-D3(BJ)": 0.48, "rev-vdW-DF2": 0.27, "RPBE": 0.98, "ωB97M-V": 0.5}, "agreement": "The slab's 4 methods with dispersion agree on the sign, and span 0.23 eV, or 50% of r²SCAN+rVV10's value. RPBE, without dispersion, has the same sign as r²SCAN+rVV10.", "zero_point_term_to_add_eV": {"r²SCAN+rVV10": 0.03}}, {"quantity": "reverse barrier", "definition": "The energy of the saddle less that of the path's end.", "eV": {"r²SCAN+rVV10": 0.59, "HSE06-D3(BJ)": 0.48, "rev-vdW-DF2": 0.44, "RPBE": 0.06, "ωB97M-V": 0.58}, "agreement": "The slab's 4 methods with dispersion span 0.15 eV, or 25% of r²SCAN+rVV10's value.", "zero_point_term_to_add_eV": {"r²SCAN+rVV10": -0.01}}, {"quantity": "largest rise", "definition": "Each method's own largest rise from one state to a later one, between the reactants and the products, among the states that it calculated. In r²SCAN+rVV10 it's from the adsorbed complex to the saddle.", "eV": {"r²SCAN+rVV10": 0.89, "HSE06-D3(BJ)": 0.92, "rev-vdW-DF2": 0.6, "RPBE": 0.98, "ωB97M-V": 0.93}, "agreement": "The slab's 4 methods with dispersion span 0.33 eV, or 37% of r²SCAN+rVV10's value.", "zero_point_term_to_add_eV": {"r²SCAN+rVV10": 0.02}}, {"quantity": "adsorption energy", "definition": "The energy of the adsorbed complex less that of the reactants apart. It's negative where the gas binds, before it reacts. Only places near the reacting sites were searched.", "eV": {"r²SCAN+rVV10": -0.43, "HSE06-D3(BJ)": -0.44, "rev-vdW-DF2": -0.33, "RPBE": 0.39, "ωB97M-V": -0.43}, "agreement": "The slab's 4 methods with dispersion agree on the sign, and span 0.11 eV, or 26% of r²SCAN+rVV10's value. RPBE, without dispersion, has the opposite sign to r²SCAN+rVV10.", "zero_point_term_to_add_eV": {"r²SCAN+rVV10": 0.02}}, {"quantity": "reaction energy", "definition": "The energy of the products apart less that of the reactants apart. It's negative where the step releases energy. The surface after was relaxed from this path's end, and may not be in its lowest form.", "eV": {"r²SCAN+rVV10": 0.29, "HSE06-D3(BJ)": 0.18, "rev-vdW-DF2": 0.09, "RPBE": -0.02, "ωB97M-V": 0.29}, "agreement": "The slab's 4 methods with dispersion agree on the sign, and span 0.20 eV, or 69% of r²SCAN+rVV10's value.", "zero_point_term_to_add_eV": {"r²SCAN+rVV10": 0.01}}, {"quantity": "reaction energy before anything leaves", "definition": "The energy of the path's end less that of the reactants apart.", "eV": {"r²SCAN+rVV10": -0.13, "HSE06-D3(BJ)": 0.0, "rev-vdW-DF2": -0.17, "RPBE": 0.92, "ωB97M-V": -0.08}, "agreement": "The slab's 4 methods with dispersion span 0.17 eV, or 131% of r²SCAN+rVV10's value. RPBE, without dispersion, has the opposite sign to r²SCAN+rVV10.", "zero_point_term_to_add_eV": {"r²SCAN+rVV10": 0.04}}, {"quantity": "desorption energy of what leaves", "definition": "The energy of the products apart less that of the path's end. It includes the surface's relaxation afterwards, and no barrier to it was searched for.", "eV": {"r²SCAN+rVV10": 0.42, "HSE06-D3(BJ)": 0.18, "rev-vdW-DF2": 0.26, "RPBE": -0.94, "ωB97M-V": 0.37}, "agreement": "The slab's 4 methods with dispersion agree on the sign, and span 0.24 eV, or 57% of r²SCAN+rVV10's value. RPBE, without dispersion, has the opposite sign to r²SCAN+rVV10.", "zero_point_term_to_add_eV": {"r²SCAN+rVV10": -0.04}}, {"quantity": "reaction energy once the surface has settled", "definition": "The same equation's energy, with the surface after in the lowest form that a separate search found for the ligand on that atom. It was relaxed by DFT, at a cutoff of 570 eV throughout, and no path to it was calculated. This record's doubts don't cover that form. It counts from the lower form of the starting surface, and not from the path's own. In that form, 1 Cl lies under the surface, and no way there was calculated. So that state's energy isn't that of binding on top.", "eV": {"r²SCAN+rVV10": 0.24, "rev-vdW-DF2": 0.14, "RPBE": 0.2, "HSE06-D3(BJ)": 0.17, "ωB97M-V": 0.24}, "agreement": "The slab's 4 methods with dispersion agree on the sign, and span 0.10 eV, or 42% of r²SCAN+rVV10's value. RPBE, without dispersion, has the same sign as r²SCAN+rVV10."}], "rate_constants": {"about": "log₁₀ of rates in s⁻¹ over one saddle at one site, by harmonic transition-state theory. Each takes its method's energies, and r²SCAN+rVV10's quantum vibrations of the atoms that the zero-point terms cover, with those under 50 cm⁻¹ raised to that. The spread is that of the methods with dispersion. It isn't the whole error, since tunnelling, other paths, anharmonic motion and the other atoms' entropy are left out. None is given where a barrier is too low for the theory, or from a molecule that the method binds by under 3kT. They haven't been checked against measurements, and aren't rates of growth or etching.", "tables": [{"of": "From the gas over the saddle. It's for a free site and an ideal gas at 1 Torr, and holds while adsorbed molecules mostly desorb again. None is given where they would mostly fill the site.", "rates": [{"celsius": 150, "log10_per_second": {"r²SCAN+rVV10": -6.7, "HSE06-D3(BJ)": -7.0, "rev-vdW-DF2": -4.5, "RPBE": -13.0, "ωB97M-V": -7.2}, "spread_in_decades": 2.7}, {"celsius": 250, "log10_per_second": {"r²SCAN+rVV10": -5.5, "HSE06-D3(BJ)": -5.8, "rev-vdW-DF2": -3.7, "RPBE": -10.6, "ωB97M-V": -5.9}, "spread_in_decades": 2.2}, {"celsius": 350, "log10_per_second": {"r²SCAN+rVV10": -4.7, "HSE06-D3(BJ)": -4.9, "rev-vdW-DF2": -3.2, "RPBE": -8.9, "ωB97M-V": -5.0}, "spread_in_decades": 1.8}]}, {"of": "From the adsorbed complex over the saddle. The molecule can desorb instead, so this doesn't rank gases by how readily they react.", "rates": [{"celsius": 150, "log10_per_second": {"r²SCAN+rVV10": 0.4, "HSE06-D3(BJ)": 0.0, "rev-vdW-DF2": 3.9, "RPBE": null, "ωB97M-V": -0.1}, "spread_in_decades": 4.0}, {"celsius": 250, "log10_per_second": {"r²SCAN+rVV10": 2.4, "HSE06-D3(BJ)": 2.1, "rev-vdW-DF2": 5.3, "RPBE": null, "ωB97M-V": 2.0}, "spread_in_decades": 3.3}, {"celsius": 350, "log10_per_second": {"r²SCAN+rVV10": 3.8, "HSE06-D3(BJ)": 3.6, "rev-vdW-DF2": 6.2, "RPBE": null, "ωB97M-V": 3.5}, "spread_in_decades": 2.7}]}, {"of": "Backwards from the path's end over the saddle. The molecule can desorb instead, so this doesn't rank gases by how readily they react.", "rates": [{"celsius": 150, "log10_per_second": {"r²SCAN+rVV10": 5.7, "HSE06-D3(BJ)": 7.0, "rev-vdW-DF2": 7.5, "RPBE": null, "ωB97M-V": 5.8}, "spread_in_decades": 1.8}, {"celsius": 250, "log10_per_second": {"r²SCAN+rVV10": 7.0, "HSE06-D3(BJ)": 8.1, "rev-vdW-DF2": 8.5, "RPBE": null, "ωB97M-V": 7.1}, "spread_in_decades": 1.5}, {"celsius": 350, "log10_per_second": {"r²SCAN+rVV10": 8.0, "HSE06-D3(BJ)": null, "rev-vdW-DF2": 9.2, "RPBE": null, "ωB97M-V": 8.0}}]}]}, "states": {"about": "All of these are r²SCAN+rVV10's, unless a key names another method. An atom's number is its place in the cell, and a bonded neighbour is any atom within about 1.3 times the sum of the covalent radii, which at a saddle can be a mere contact. Energies count from the surface before the step, with any arriving gas far away. An imaginary wavenumber is from DFT's curvature along a direction that the optimiser's model gave, so its size is a lower limit. A slab's gap and edges are those of the whole thin slab at its k-points, surface states and underside included, so they aren't the material's own. Where a molecule has no bound empty level, its LUMO is a state of its box. The dipole is the whole cell's, and is positive where its positive end is on top.", "in_order": [{"state": "the surface before the step", "is": "a minimum", "lengths_Å": {"F78–Sn10": 2.02, "F78–Sn13": 2.06}, "bonded_neighbours_Å": {"Sn10": "F70 1.87, F71 1.89, F78 2.02, F103 2.02, F69 2.03, F68 2.03", "Sn13": "F79 1.89, F115 2.03, F78 2.06, F90 2.06, Cl150 2.28, Cl149 2.47", "F78": "Sn10 2.02, Sn13 2.06"}, "bader_charges_e": {"Sn10": 2.87, "Sn13": 2.6, "F78": -0.76}, "gap_eV": {"r²SCAN+rVV10": 3.08, "HSE06-D3(BJ)": 4.07}, "band_edges_from_the_vacuum_eV": {"r²SCAN+rVV10": {"highest_filled": -9.64, "lowest_empty": -6.56}, "HSE06-D3(BJ)": {"highest_filled": -10.38, "lowest_empty": -6.31}}, "dipole_e_Å": 0.24}, {"state": "the arriving gas", "is": "a molecule of TiCl₄", "lengths_Å": {"Ti151–Cl152": 2.17}, "bonded_neighbours_Å": {"Ti151": "Cl152 2.17, Cl155 2.17, Cl154 2.17, Cl153 2.17", "Cl152": "Ti151 2.17"}, "bader_charges_e": {"Ti151": 2.03, "Cl152": -0.51}, "homo_lumo_gap_eV": {"r²SCAN+rVV10": 4.07, "HSE06-D3(BJ)": 5.11}}, {"state": "the adsorbed complex", "is": "a minimum off the path, the lowest that was found with the gas whole, which may lie at another site", "energy_eV": -0.43, "lengths_Å": {"Ti151–Cl152": 2.17, "Ti151–F70": 2.76, "Cl152–F70": 3.02}, "bonded_neighbours_Å": {"F70": "Sn10 1.89", "Ti151": "Cl154 2.16, Cl152 2.17, Cl153 2.19, Cl155 2.20", "Cl152": "Ti151 2.17"}, "bader_charges_e": {"F70": -0.71, "Ti151": 2.04, "Cl152": -0.48, "sum over the atoms from the gas": 0.05}, "gap_eV": {"r²SCAN+rVV10": 2.1, "HSE06-D3(BJ)": 2.95}, "dipole_e_Å": 0.29}, {"state": "the path's start", "is": "a minimum", "energy_eV": 0.11, "lengths_Å": {"Cl152–Sn13": 2.49, "Ti151–F78": 3.55, "Ti151–Cl152": 2.7, "F78–Sn10": 1.93, "F78–Sn13": 2.47}, "other_bonds_since_the_reactants": "F70–Ti151 formed"}, {"state": "the saddle", "is": "a saddle", "energy_eV": 0.46, "lengths_Å": {"Cl152–Sn13": 2.46, "Ti151–F78": 2.14, "Ti151–Cl152": 2.93, "F78–Sn10": 2.03, "F78–Sn13": 3.37}, "angles_deg": {"Ti151–Cl152–Sn13": 111, "F78–Sn13–Cl152": 52, "Cl152–Ti151–F78": 62, "Sn10–F78–Ti151": 105, "Sn13–F78–Ti151": 105}, "imaginary_wavenumber_per_cm": 59, "bonded_neighbours_Å": {"Sn10": "F71 1.88, F70 1.97, F68 2.01, F78 2.03, F69 2.05, F103 2.06", "Sn13": "F79 1.90, F90 2.09, F115 2.10, Cl150 2.28, Cl152 2.46, Cl149 2.55", "F78": "Sn10 2.03, Ti151 2.14", "Ti151": "F70 2.08, F78 2.14, Cl154 2.16, Cl155 2.17, Cl153 2.17, Cl152 2.93", "Cl152": "Sn13 2.46, Ti151 2.93"}, "bader_charges_e": {"Sn10": 2.83, "Sn13": 2.46, "F78": -0.74, "Ti151": 2.11, "Cl152": -0.58}, "gap_eV": {"r²SCAN+rVV10": 2.54, "HSE06-D3(BJ)": 3.39}, "dipole_e_Å": 0.56, "other_bonds_since_the_reactants": "F70–Ti151 formed"}, {"state": "the path's end", "is": "a minimum", "energy_eV": -0.13, "lengths_Å": {"Cl152–Sn13": 2.52, "Ti151–F78": 1.98, "Ti151–Cl152": 3.99, "F78–Sn10": 2.27, "F78–Sn13": 3.29}, "bonded_neighbours_Å": {"Sn10": "F71 1.89, F70 1.94, F68 2.07, F103 2.07, F69 2.12, F78 2.27, Cl152 2.48", "Sn13": "F79 1.90, F90 2.05, F115 2.06, Cl150 2.28, Cl149 2.52, Cl152 2.52", "F78": "Ti151 1.98, Sn10 2.27", "Ti151": "F78 1.98, F70 2.26, F104 2.28, Cl155 2.17, Cl153 2.18, Cl154 2.18", "Cl152": "Sn10 2.48, Sn13 2.52"}, "bader_charges_e": {"Sn10": 2.75, "Sn13": 2.49, "F78": -0.75, "Ti151": 2.16, "Cl152": -0.52}, "gap_eV": {"r²SCAN+rVV10": 2.21, "HSE06-D3(BJ)": 3.06}, "dipole_e_Å": 0.41, "other_bonds_since_the_reactants": "Sn10–Cl152, F70–Ti151 and F104–Ti151 formed"}, {"state": "the surface after the step", "is": "a minimum", "lengths_Å": {"Cl152–Sn13": 2.49}, "bonded_neighbours_Å": {"Sn10": "F70 1.89, F71 1.89, F68 2.02, F103 2.04, F69 2.04, Cl152 2.46", "Sn13": "F79 1.89, F115 2.04, F90 2.04, Cl150 2.29, Cl152 2.49, Cl149 2.49", "Cl152": "Sn10 2.46, Sn13 2.49"}, "bader_charges_e": {"Sn10": 2.75, "Sn13": 2.49, "Cl152": -0.54}, "gap_eV": {"r²SCAN+rVV10": 3.15, "HSE06-D3(BJ)": 4.14}, "band_edges_from_the_vacuum_eV": {"r²SCAN+rVV10": {"highest_filled": -9.59, "lowest_empty": -6.45}, "HSE06-D3(BJ)": {"highest_filled": -10.33, "lowest_empty": -6.19}}, "dipole_e_Å": 0.33, "other_bonds_since_the_reactants": "Sn10–Cl152 formed"}, {"state": "the leaving gas", "is": "a molecule of TiCl₃F", "lengths_Å": {"Ti151–F78": 1.74}, "bonded_neighbours_Å": {"F78": "Ti151 1.74", "Ti151": "F78 1.74, Cl155 2.18, Cl154 2.18, Cl153 2.18"}, "bader_charges_e": {"F78": -0.59, "Ti151": 2.13}, "homo_lumo_gap_eV": {"r²SCAN+rVV10": 4.17, "HSE06-D3(BJ)": 5.21}}]}, "structures": {"about": "Positions in Å of the reacting groups and the atoms that hold them, with the vacuum along +z. The minima and saddles are r²SCAN+rVV10's. The slab is periodic in its plane, so two bonded atoms may be printed a cell apart.", "the path's start": "Sn10 7.66 3.84 15.37; Sn13 6.33 -0.05 16.51; F68 8.38 5.71 15.47; F69 9.55 3.18 15.60; F70 7.80 4.05 17.39; F71 7.68 3.85 13.48; F78 6.57 2.30 15.78; F79 7.22 0.04 14.84; F90 5.59 -1.86 15.55; F103 5.88 4.78 15.60; F104 3.89 5.15 17.41; F115 4.57 0.69 15.62; Cl149 8.18 -1.84 17.00; Cl150 5.03 -0.71 18.28; Ti151 7.01 3.51 19.08; Cl152 7.89 1.20 18.00; Cl153 8.17 2.89 20.79; Cl154 6.62 5.59 19.55; Cl155 5.02 2.68 19.09", "the saddle": "Sn10 7.62 3.94 15.76; Sn13 6.27 -0.18 16.46; F68 8.43 5.75 15.44; F69 9.55 3.25 15.67; F70 8.09 4.31 17.64; F71 7.50 3.49 13.94; F78 6.10 3.16 16.86; F79 6.91 0.37 14.76; F90 5.57 -1.87 15.43; F103 5.94 5.10 15.50; F104 3.90 5.09 17.38; F115 4.52 0.77 15.78; Cl149 8.14 -1.87 16.81; Cl150 5.13 -0.86 18.32; Ti151 6.64 3.52 18.91; Cl152 7.93 1.29 17.51; Cl153 8.08 3.00 20.44; Cl154 6.07 5.53 19.43; Cl155 4.88 2.38 19.43", "the path's end": "Sn10 7.61 3.83 15.84; Sn13 6.23 -0.10 16.10; F68 8.30 5.73 15.38; F69 9.72 3.61 15.83; F70 7.47 4.68 17.59; F71 7.67 3.42 13.99; F78 5.79 3.04 16.95; F79 6.70 0.12 14.28; F90 5.44 -1.90 15.54; F103 5.87 4.79 15.23; F104 4.25 5.07 17.31; F115 4.47 0.79 15.51; Cl149 8.13 -1.65 16.74; Cl150 5.39 -0.22 18.22; Ti151 5.65 3.94 18.71; Cl152 8.08 1.54 16.64; Cl153 7.07 2.73 19.84; Cl154 5.79 5.89 19.69; Cl155 3.81 3.07 19.47"}, "notes_on_the_results": {"doubts": ["The path's start lies 0.54 eV above the adsorbed complex. No path up to it was converged, so a higher saddle may lie there.", "Another proposed path, which might be lower, came to nothing in DFT. The path has a hump, at which no saddle was found.", "DFT also converged a saddle 0.36 eV lower, on a proposed path that it didn't follow. That may belong to only a part of the step or lead to a poorer product, or the barrier may be that much lower."]}, "run_times": ["search for low forms with the learned potential PET-MAD and D3(BJ), 7 runs (145 to 150 atoms): 1,744 to 8,498 s each on 16 vCPUs (AMD EPYC).", "r²SCAN+rVV10 relaxation, with the learned potential PET-MAD choosing the steps, 16 runs (150 to 155 atoms): 55 to 466 s each on 16 vCPUs (AMD EPYC, Intel Xeon, Intel Xeon 6975P-C).", "r²SCAN+rVV10 single point, with a search for lower electronic states, 19 runs (150 to 155 atoms): 76 to 491 s each on 16 vCPUs (AMD EPYC, Intel Xeon, Intel Xeon 6975P-C).", "search for a molecule's low forms with the learned potential OrbMol-v2, 2 runs (5 atoms): 14 to 16 s each on 8 vCPUs (AMD EPYC).", "search for the step's paths with the learned potential PET-MAD and D3(BJ) (155 atoms): 7,478 s on 16 vCPUs (Intel Xeon).", "r²SCAN+rVV10 relaxation of a molecule in the DFT code, with the learned potential PET-MAD choosing the steps, 3 runs (5 atoms): 20 to 22 s each on 8 vCPUs (AMD EPYC).", "r²SCAN+rVV10 single point of a molecule in the DFT code, with a search for lower electronic states, 5 runs (5 atoms): 27 to 44 s each on 8 vCPUs (AMD EPYC).", "r²SCAN+rVV10 search for saddles and their ends in the DFT code, with the learned potential PET-MAD choosing the steps (155 atoms): 9,057 s on 16 vCPUs (AMD EPYC 9755).", "rev-vdW-DF2 single point of a molecule in the DFT code, with a search for lower electronic states, 4 runs (5 atoms): 15 to 27 s each on 8 vCPUs (AMD EPYC).", "RPBE single point of a molecule in the DFT code, with a search for lower electronic states, 4 runs (5 atoms): 8 to 16 s each on 8 vCPUs (AMD EPYC).", "HSE06-D3(BJ) single point of a molecule in the DFT code, with a search for lower electronic states, 2 runs (5 atoms): 21 to 22 s each on 8 vCPUs (AMD EPYC).", "ωB97M-V single point of a molecule in the DFT code, with a search for lower electronic states, 2 runs (5 atoms): 53 to 62 s each on 8 vCPUs (AMD EPYC).", "rev-vdW-DF2 single point, with a search for lower electronic states, 4 runs (150 atoms): 56 to 88 s each on 16 vCPUs (AMD EPYC).", "RPBE single point, with a search for lower electronic states, 4 runs (150 atoms): 42 to 92 s each on 16 vCPUs (AMD EPYC, AMD EPYC 9755).", "HSE06-D3(BJ) single point, with a search for lower electronic states (150 atoms): 19 s on one H100.", "ωB97M-V single point, with a search for lower electronic states, 2 runs (150 atoms): 42 to 43 s each on one H100.", "rev-vdW-DF2 single points on 4 structures in the DFT code, with a search for lower electronic states (155 atoms): 251 s on 16 vCPUs (AMD EPYC).", "RPBE single points on 4 structures in the DFT code, with a search for lower electronic states (155 atoms): 529 s on 16 vCPUs (Intel Xeon).", "HSE06-D3(BJ) single points on 4 structures in the DFT code, with a search for lower electronic states (155 atoms): 75 s on one H100.", "ωB97M-V single points on 4 structures in the DFT code, with a search for lower electronic states (155 atoms): 155 s on one H100.", "r²SCAN+rVV10 force constants by finite differences in the DFT code, 5 runs (150 to 155 atoms): 887 to 2,129 s each on 16 vCPUs (AMD EPYC, Intel Xeon).", "r²SCAN+rVV10 force constants by finite differences in the DFT code, 2 runs (5 atoms): 89 to 97 s each on 8 vCPUs (AMD EPYC).", "search for bound states with the learned potential PET-MAD and D3(BJ) (155 atoms): 338 s on 16 vCPUs (Intel Xeon).", "search for low forms with the learned potential PET-MAD and D3(BJ) (150 atoms): 3,029 s on 32 vCPUs (AMD EPYC).", "HSE06-D3(BJ) single point, with a search for lower electronic states, 2 runs (150 atoms): 19 to 21 s each on one H200.", "ωB97M-V single point, with a search for lower electronic states (150 atoms): 40 s on one H200.", "HSE06-D3(BJ) single point, with a search for lower electronic states (150 atoms): 755 s on 16 vCPUs (Intel Xeon).", "ωB97M-V single point, with a search for lower electronic states (150 atoms): 2,712 s on 16 vCPUs (AMD EPYC).", "r²SCAN+rVV10 relaxation of a molecule in the DFT code, with the learned potential OrbMol-v2 choosing the steps, 2 runs (5 atoms): 15 to 17 s each on 16 vCPUs (AMD EPYC).", "HSE06-D3(BJ) single point of a molecule in the DFT code, with a search for lower electronic states (5 atoms): 10 s on one H100.", "ωB97M-V single point of a molecule in the DFT code, with a search for lower electronic states, 2 runs (5 atoms): 13 to 16 s each on one H200.", "HSE06-D3(BJ) single point of a molecule in the DFT code, with a search for lower electronic states (5 atoms): 14 s on one H200."]}